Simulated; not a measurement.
{"formula": "Sn2TeSe2", "space_group": "Immm", "property": "band gap", "method": {"name": "HSE06, without phonons or spin–orbit coupling, but for the values that name the coupling", "program": "dft", "known_error": "In our tests HSE06 closed several narrow gaps, of up to 0.3 eV, and an optical one of 0.75 eV. A zero can also be false where the real crystal has a lower symmetry."}, "notes": ["The calculation keeps the crystal's symmetry, so it could miss a gap that needs orbitals or charges to order, or atoms to pair."], "values": {"band_gap_eV": 0.0, "band_gap_with_spin_orbit_eV": 0.0}, "structure": {"cell": {"a": 4.134, "b": 5.736, "c": 12.188}, "sites": [["Sn", "4i", 0, 0, 0.1773], ["Te", "2b", 0, 0.5, 0.5], ["Se", "4j", 0.5, 0, 0.3302]], "relaxed_in": "r²SCAN+rVV10", "starting_structure": "a calculated one from the Alexandria database"}, "ground_state": {"method": "r²SCAN+rVV10", "program": "dft", "energy_above_hull_meV_per_atom": 79, "band_gap_eV": 0.0, "band_gap_with_spin_orbit_eV": 0.0, "magnetic_order": "none"}, "notes_on_the_results": {"notes": ["When HSE06 is made self-consistent with spin–orbit coupling, there is still no gap."]}, "run_times": {"this_property": ["HSE06 single point with band energies (5 atoms, 135 k-points, bands at 7 k-points): 30 s on 16 vCPUs (Intel Xeon).", "r²SCAN+SOC single point with band energies (5 atoms, 192 k-points, with a search for the band edges over many further k-points): 11 s on 16 vCPUs (AMD EPYC).", "HSE06+SOC single point with band energies (5 atoms, 135 k-points, bands at 2 k-points): 79 s on 16 vCPUs (AMD EPYC).", "r²SCAN single point, 2 runs (5 atoms): 6 s (64 k-points) and 21 s (576 k-points) on 4 vCPUs (Intel Xeon).", "r²SCAN single point with band energies (5 atoms, 320 k-points, bands at 249 k-points): 26 s on 4 vCPUs (Intel Xeon).", "Together these used 36 vCPU-minutes."]}}